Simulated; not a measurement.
{"formula": "Sr5As2OSe", "space_group": "Cmc2_1", "property": "spin–orbit splittings at the band edges", "method": {"name": "r²SCAN with spin–orbit coupling", "program": "dft", "known_error": "In our tests on 11 semiconductors with no atom heavier than tellurium, r²SCAN's split-off energies were typically 5% under the measured ones (in Carrier and Wei, arXiv:cond-mat/0403409), while its gaps are usually too narrow, and its spin splittings have had only one test against measurement (Sakano et al., arXiv:1205.3005)."}, "notes": ["The bands, and so the gap, were made self-consistent with spin–orbit coupling, with no atom moved.", "Coordinates of k are in the reciprocal axes of the conventional cell.", "The remaining notes are on the crystal's structure and ground state.", "The gap in r²SCAN+rVV10 is typically 20 to 30% too narrow, by our tests."], "values": {"r²SCAN_gap_without_the_coupling_eV": 1.38, "r²SCAN_gap_with_the_coupling_eV": 1.36, "valence_top_at": "zone-boundary point k = (0, 1, 0)", "conduction_bottom_at": "Γ", "valence_spin_splitting_meV": 0, "valence_spin_splitting_coefficient_α_eV_Å": "under 0.05", "conduction_spin_splitting_meV": 0, "conduction_spin_splitting_coefficient_α_eV_Å": 0.05}, "structure": {"cell": {"a": 4.488, "b": 17.719, "c": 12.851}, "sites": [["Sr", "4a", 0, 0.0185, 0], ["Sr", "4a", 0, 0.1431, 0.2419], ["Sr", "4a", 0, 0.1611, 0.6039], ["Sr", "4a", 0, 0.2162, 0.9247], ["Sr", "4a", 0, 0.4839, 0.2305], ["As", "4a", 0, 0.3572, 0.568], ["As", "4a", 0, 0.3953, 0.9257], ["O", "4a", 0, 0.0269, 0.6698], ["Se", "4a", 0, 0.3125, 0.2622]], "relaxed_in": "r²SCAN+rVV10", "starting_structure": "a calculated one from the Alexandria database"}, "ground_state": {"method": "r²SCAN+rVV10", "program": "dft", "energy_above_hull_meV_per_atom": 86, "magnetic_order": "none"}, "notes_on_the_results": {"notes": ["Without the coupling, neither edge is a threefold level that lies clear of the other bands, so no split-off energy is given.", "Spins at the valence edge: the band's two branches lie within 1 meV of each other. Near the zone-boundary point k = (0, 1, 0) they have no splitting that is linear in k, or one with a coefficient under 0.05 eV Å. The fit gives about 0.043, which is too small to be resolved here.", "Spins at the conduction edge: the band's two branches lie within 1 meV of each other. Near Γ they part by 2αk, with a linear coefficient α of 0.05 eV Å across [0 0 1] and next to nothing along it. The spins circle round the point at right angles to k, in Rashba's pattern. Their component along any one axis makes up at most 57% of their squared length, with each direction of k weighted by its splitting squared. Rashba's pattern makes up 100% of the spins' squared length, with the same weights."]}, "run_times": {"this_property": ["r²SCAN single point, 2 runs (18 atoms): 22 s (24 k-points) and 50 s (96 k-points) on 4 vCPUs (AMD EPYC).", "r²SCAN single point with band energies (18 atoms, 24 k-points, bands at 48 k-points): 21 s on 16 vCPUs (AMD EPYC).", "r²SCAN single point with band energies (18 atoms, 24 k-points, bands at 8 k-points): 32 s on 4 vCPUs (AMD EPYC).", "r²SCAN+SOC single point with band energies (18 atoms, 24 k-points, with a search for the band edges over many further k-points): 2.4 min on 16 vCPUs (AMD EPYC).", "Together these used 51 vCPU-minutes."]}}